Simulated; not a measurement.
{"material": "amorphous Al₁O₀.₆N₀.₆ on 4H-SiC", "family": "amorphous insulators on GaN and silicon carbide", "design": {"channel": "4H-SiC", "host": "Al", "guest": null, "share": 0.1, "nitrogen": 0.5}, "what": "one periodic stack of amorphous Al₁O₀.₆N₀.₆ and 4H-SiC(0001), with two interfaces", "formula": "Al57C120H24N39O39Si120", "method": "Quenched from the melt with the learned potential PET-MAD, and partly relaxed in r²SCAN with the channel's inner planes held. The barriers use this stack's line-up, HSE06 edges for the channel, and dielectric-dependent PBE0 edges for the vibrating glass. The channel is two mirrored halves, whose backs are capped with hydrogen and face each other across a gap.", "check_against_measurements": {"summary": "Barriers for holes were compared with 18 photoemission values from three groups, mostly of simple oxides on GaN. A change of insulator within one group's values was 0.63 eV off, against 1.03 eV for predicting no change, but among the metal oxides alone it was hardly better than predicting no change. Barriers for electrons failed the same check (1.6 eV off, no better than no change), and oxynitrides, the interface's own dipole and the other properties are unchecked.", "properties": {"barrier for holes": {"bar": "missed, with an error in a change of 0.63 eV, where 0.5 was allowed and predicting no change gives 1.03", "least_change_taken_as_resolved": "0.65 eV"}}, "failed": {"barrier for electrons": "an error in a change of 1.63 eV, against a bar of 0.50 and 1.60 for predicting no change"}}, "known_limit": "Against 12 measured cases on GaN and SiC, ten of this method's conduction edges were within about 0.8 eV, as often high as low. MgO's was about 3 eV too low, and that of an oxide of Al and Ti 1.5 eV too high. So a change in the barrier for electrons between insulators was no better than predicting none.", "caveats": ["By our own rule, a cell is partly crystallised if its cations' strongest Bragg peak is over half a perfect crystal's. Glassy ones have 0.15 to 0.4 of it, and some lie between.", "The hybrid's gaps of these glasses can miss those of real films by about 2 eV either way. Silica's is 9.9 eV against a measured 8.9 (Afanas'ev and Stesmans, 2000), and MgO's barriers on GaN are 2.3 eV for holes and 0.1 for electrons, against a measured 1.2 and 2.8 (Supardan and colleagues, 2019)."], "against_photoemission": "This very pair wasn't compared. In the check's Al₂O₃ on 4H-SiC, the insulator's conduction edge over the channel's valence edge is 0.82 eV below one group's measured value, and the barrier for holes is 0.71 eV above one group's measured value. Nitrogen moves the valence edge, and this design may miss by another amount.", "quench_ps": 13.8, "partly_crystallised": false, "strongest_bragg_peak_of_the_cations": 0.283, "barriers_ev": {"electrons": 0.686, "holes": 0.875}, "r2scan_gap_at_one_k_point_ev": 2.582, "largest_force_left_ev_angstrom": 0.061, "structure_from_learned_potential": {"lattice_angstrom": [[9.228, 5.328, 0.0], [-9.228, 5.328, 0.0], [0.0, 0.0, 45.104]], "sites_fractional": [["Si", 0.0023, 0.5044, 0.6075], ["Si", 0.1675, 0.8393, 0.6062], ["Si", 0.0024, 0.0077, 0.6093], ["Si", 0.1734, 0.3392, 0.6115], ["Si", 0.333, 0.6691, 0.6059], ["Si", 0.3346, 0.1679, 0.6075], ["Si", 0.503, 0.5036, 0.6086], ["Si", 0.6665, 0.8359, 0.6089], ["Si", 0.5001, 0.0047, 0.6062], ["Si", 0.6695, 0.3387, 0.6072], ["Si", 0.8359, 0.6725, 0.609], ["Si", 0.8354, 0.1735, 0.6074], ["C", 0.1658, 0.6695, 0.5932], ["C", 0.3346, 0.0044, 0.5925], ["C", 0.1699, 0.1721, 0.5951], ["C", 0.3355, 0.5025, 0.5949], ["C", 0.4994, 0.8364, 0.5934], ["C", 0.5007, 0.3352, 0.5941], ["C", 0.6676, 0.6695, 0.5941], ["C", 0.8348, 0.0049, 0.5944], ["C", 0.6682, 0.1712, 0.5934], ["C", 0.8362, 0.5043, 0.5941], ["C", 0.0006, 0.8396, 0.5944], ["C", 0.0053, 0.3384, 0.5948], ["Si", 0.1659, 0.6667, 0.5514], ["Si", 0.3335, 0.001, 0.5512], ["Si", 0.1669, 0.1677, 0.5524], ["Si", 0.3335, 0.4998, 0.5523], ["Si", 0.5001, 0.8337, 0.5517], ["Si", 0.5, 0.3335, 0.5519], ["Si", 0.6668, 0.6673, 0.5523], ["Si", 0.8337, 0.0006, 0.5524], ["Si", 0.667, 0.1674, 0.5515], ["Si", 0.8338, 0.5007, 0.5519], ["Si", 0.9994, 0.8346, 0.5522], ["Si", 0.0014, 0.334, 0.5523], ["C", 0.1667, 0.5, 0.5379], ["C", 0.3333, 0.8333, 0.5379], ["C", 0.1667, 1.0, 0.5379], ["C", 0.3333, 0.3333, 0.5379], ["C", 0.5, 0.6667, 0.5379], ["C", 0.5, 0.1667, 0.5379], ["C", 0.6667, 0.5, 0.5379], ["C", 0.8333, 0.8333, 0.5379], ["C", 0.6667, 1.0, 0.5379], ["C", 0.8333, 0.3333, 0.5379], ["C", 0.0, 0.6667, 0.5379], ["C", 0.0, 0.1667, 0.5379], ["Si", 0.1667, 0.5, 0.4959], ["Si", 0.3333, 0.8333, 0.4959], ["Si", 0.1667, 1.0, 0.4959], ["Si", 0.3333, 0.3333, 0.4959], ["Si", 0.5, 0.6667, 0.4959], ["Si", 0.5, 0.1667, 0.4959], ["Si", 0.6667, 0.5, 0.4959], ["Si", 0.8333, 0.8333, 0.4959], ["Si", 0.6667, 1.0, 0.4959], ["Si", 0.8333, 0.3333, 0.4959], ["Si", 0.0, 0.6667, 0.4959], ["Si", 0.0, 0.1667, 0.4959], ["C", 0.1667, 0.6667, 0.4819], ["C", 0.3333, 0.0, 0.4819], ["C", 0.1667, 0.1667, 0.4819], ["C", 0.3333, 0.5, 0.4819], ["C", 0.5, 0.8333, 0.4819], ["C", 0.5, 0.3333, 0.4819], ["C", 0.6667, 0.6667, 0.4819], ["C", 0.8333, 0.0, 0.4819], ["C", 0.6667, 0.1667, 0.4819], ["C", 0.8333, 0.5, 0.4819], ["C", 0.0, 0.8333, 0.4819], ["C", 0.0, 0.3333, 0.4819], ["Si", 0.1667, 0.6667, 0.4401], ["Si", 0.3333, 0.0, 0.4401], ["Si", 0.1667, 0.1667, 0.4401], ["Si", 0.3333, 0.5, 0.4401], ["Si", 0.5, 0.8333, 0.4401], ["Si", 0.5, 0.3333, 0.4401], ["Si", 0.6667, 0.6667, 0.4401], ["Si", 0.8333, 0.0, 0.4401], ["Si", 0.6667, 0.1667, 0.4401], ["Si", 0.8333, 0.5, 0.4401], ["Si", 0.0, 0.8333, 0.4401], ["Si", 0.0, 0.3333, 0.4401], ["C", 1.0, 0.5, 0.4263], ["C", 0.1667, 0.8333, 0.4263], ["C", 0.0, 0.0, 0.4263], ["C", 0.1667, 0.3333, 0.4263], ["C", 0.3333, 0.6667, 0.4263], ["C", 0.3333, 0.1667, 0.4263], ["C", 0.5, 0.5, 0.4263], ["C", 0.6667, 0.8333, 0.4263], ["C", 0.5, 1.0, 0.4263], ["C", 0.6667, 0.3333, 0.4263], ["C", 0.8333, 0.6667, 0.4263], ["C", 0.8333, 0.1667, 0.4263], ["Si", 1.0, 0.5, 0.3843], ["Si", 0.1667, 0.8333, 0.3843], ["Si", 0.0, 0.0, 0.3843], ["Si", 0.1667, 0.3333, 0.3843], ["Si", 0.3333, 0.6667, 0.3843], ["Si", 0.3333, 0.1667, 0.3843], ["Si", 0.5, 0.5, 0.3843], ["Si", 0.6667, 0.8333, 0.3843], ["Si", 0.5, 1.0, 0.3843], ["Si", 0.6667, 0.3333, 0.3843], ["Si", 0.8333, 0.6667, 0.3843], ["Si", 0.8333, 0.1667, 0.3843], ["C", 0.1667, 0.6667, 0.3703], ["C", 0.3333, 0.0, 0.3703], ["C", 0.1667, 0.1667, 0.3703], ["C", 0.3333, 0.5, 0.3703], ["C", 0.5, 0.8333, 0.3703], ["C", 0.5, 0.3333, 0.3703], ["C", 0.6667, 0.6667, 0.3703], ["C", 0.8333, 0.0, 0.3703], ["C", 0.6667, 0.1667, 0.3703], ["C", 0.8333, 0.5, 0.3703], ["C", 0.0, 0.8333, 0.3703], ["C", 0.0, 0.3333, 0.3703], ["H", 0.1667, 0.6667, 0.3466], ["H", 0.3333, 0.0, 0.3466], ["H", 0.1667, 0.1667, 0.3466], ["H", 0.3333, 0.5, 0.3466], ["H", 0.5, 0.8333, 0.3466], ["H", 0.5, 0.3333, 0.3466], ["H", 0.6667, 0.6667, 0.3466], ["H", 0.8333, 0.0, 0.3466], ["H", 0.6667, 0.1667, 0.3466], ["H", 0.8333, 0.5, 0.3466], ["H", 0.0, 0.8333, 0.3466], ["H", 0.0, 0.3333, 0.3466], ["Si", 0.0049, 0.5105, 0.9992], ["Si", 0.1723, 0.8436, 0.0002], ["Si", 0.9971, 0.9991, 0.0005], ["Si", 0.1678, 0.3386, 0.9998], ["Si", 0.3328, 0.6711, 0.9991], ["Si", 0.3352, 0.1769, 0.9975], ["Si", 0.5038, 0.5084, 0.9996], ["Si", 0.6676, 0.8417, 0.9996], ["Si", 0.5058, 0.0107, 0.9988], ["Si", 0.6698, 0.3387, 0.0006], ["Si", 0.8364, 0.6729, 0.0024], ["Si", 0.8381, 0.1729, 0.9983], ["C", 0.1692, 0.6745, 0.0141], ["C", 0.3384, 0.0103, 0.0128], ["C", 0.1657, 0.1697, 0.0128], ["C", 0.3348, 0.5037, 0.0135], ["C", 0.4997, 0.8399, 0.0134], ["C", 0.5029, 0.3399, 0.0133], ["C", 0.669, 0.6732, 0.0142], ["C", 0.8357, 0.0068, 0.0139], ["C", 0.6722, 0.173, 0.0133], ["C", 0.8354, 0.5044, 0.0141], ["C", 0.0035, 0.8379, 0.0147], ["C", 0.0023, 0.3402, 0.0127], ["Si", 0.1675, 0.6682, 0.0557], ["Si", 0.3345, 0.0018, 0.0552], ["Si", 0.1666, 0.1672, 0.0554], ["Si", 0.3337, 0.5006, 0.0556], ["Si", 0.4995, 0.8346, 0.0553], ["Si", 0.5002, 0.3342, 0.0555], ["Si", 0.6665, 0.6675, 0.056], ["Si", 0.8337, 0.0014, 0.0557], ["Si", 0.6676, 0.1672, 0.0556], ["Si", 0.8336, 0.5004, 0.0561], ["Si", 0.0008, 0.8341, 0.0564], ["Si", 0.0004, 0.3344, 0.0553], ["C", 0.1667, 0.5, 0.0697], ["C", 0.3333, 0.8333, 0.0697], ["C", 0.1667, 1.0, 0.0697], ["C", 0.3333, 0.3333, 0.0697], ["C", 0.5, 0.6667, 0.0697], ["C", 0.5, 0.1667, 0.0697], ["C", 0.6667, 0.5, 0.0697], ["C", 0.8333, 0.8333, 0.0697], ["C", 0.6667, 1.0, 0.0697], ["C", 0.8333, 0.3333, 0.0697], ["C", 0.0, 0.6667, 0.0697], ["C", 0.0, 0.1667, 0.0697], ["Si", 0.1667, 0.5, 0.1116], ["Si", 0.3333, 0.8333, 0.1116], ["Si", 0.1667, 1.0, 0.1116], ["Si", 0.3333, 0.3333, 0.1116], ["Si", 0.5, 0.6667, 0.1116], ["Si", 0.5, 0.1667, 0.1116], ["Si", 0.6667, 0.5, 0.1116], ["Si", 0.8333, 0.8333, 0.1116], ["Si", 0.6667, 1.0, 0.1116], ["Si", 0.8333, 0.3333, 0.1116], ["Si", 0.0, 0.6667, 0.1116], ["Si", 0.0, 0.1667, 0.1116], ["C", 0.1667, 0.6667, 0.1256], ["C", 0.3333, 0.0, 0.1256], ["C", 0.1667, 0.1667, 0.1256], ["C", 0.3333, 0.5, 0.1256], ["C", 0.5, 0.8333, 0.1256], ["C", 0.5, 0.3333, 0.1256], ["C", 0.6667, 0.6667, 0.1256], ["C", 0.8333, 0.0, 0.1256], ["C", 0.6667, 0.1667, 0.1256], ["C", 0.8333, 0.5, 0.1256], ["C", 0.0, 0.8333, 0.1256], ["C", 0.0, 0.3333, 0.1256], ["Si", 0.1667, 0.6667, 0.1675], ["Si", 0.3333, 0.0, 0.1675], ["Si", 0.1667, 0.1667, 0.1675], ["Si", 0.3333, 0.5, 0.1675], ["Si", 0.5, 0.8333, 0.1675], ["Si", 0.5, 0.3333, 0.1675], ["Si", 0.6667, 0.6667, 0.1675], ["Si", 0.8333, 0.0, 0.1675], ["Si", 0.6667, 0.1667, 0.1675], ["Si", 0.8333, 0.5, 0.1675], ["Si", 0.0, 0.8333, 0.1675], ["Si", 0.0, 0.3333, 0.1675], ["C", 1.0, 0.5, 0.1813], ["C", 0.1667, 0.8333, 0.1813], ["C", 0.0, 0.0, 0.1813], ["C", 0.1667, 0.3333, 0.1813], ["C", 0.3333, 0.6667, 0.1813], ["C", 0.3333, 0.1667, 0.1813], ["C", 0.5, 0.5, 0.1813], ["C", 0.6667, 0.8333, 0.1813], ["C", 0.5, 1.0, 0.1813], ["C", 0.6667, 0.3333, 0.1813], ["C", 0.8333, 0.6667, 0.1813], ["C", 0.8333, 0.1667, 0.1813], ["Si", 1.0, 0.5, 0.2233], ["Si", 0.1667, 0.8333, 0.2233], ["Si", 0.0, 0.0, 0.2233], ["Si", 0.1667, 0.3333, 0.2233], ["Si", 0.3333, 0.6667, 0.2233], ["Si", 0.3333, 0.1667, 0.2233], ["Si", 0.5, 0.5, 0.2233], ["Si", 0.6667, 0.8333, 0.2233], ["Si", 0.5, 1.0, 0.2233], ["Si", 0.6667, 0.3333, 0.2233], ["Si", 0.8333, 0.6667, 0.2233], ["Si", 0.8333, 0.1667, 0.2233], ["C", 0.1667, 0.6667, 0.2373], ["C", 0.3333, 0.0, 0.2373], ["C", 0.1667, 0.1667, 0.2373], ["C", 0.3333, 0.5, 0.2373], ["C", 0.5, 0.8333, 0.2373], ["C", 0.5, 0.3333, 0.2373], ["C", 0.6667, 0.6667, 0.2373], ["C", 0.8333, 0.0, 0.2373], ["C", 0.6667, 0.1667, 0.2373], ["C", 0.8333, 0.5, 0.2373], ["C", 0.0, 0.8333, 0.2373], ["C", 0.0, 0.3333, 0.2373], ["H", 0.1667, 0.6667, 0.261], ["H", 0.3333, 0.0, 0.261], ["H", 0.1667, 0.1667, 0.261], ["H", 0.3333, 0.5, 0.261], ["H", 0.5, 0.8333, 0.261], ["H", 0.5, 0.3333, 0.261], ["H", 0.6667, 0.6667, 0.261], ["H", 0.8333, 0.0, 0.261], ["H", 0.6667, 0.1667, 0.261], ["H", 0.8333, 0.5, 0.261], ["H", 0.0, 0.8333, 0.261], ["H", 0.0, 0.3333, 0.261], ["Al", 0.509, 0.1785, 0.6621], ["Al", 0.7961, 0.8063, 0.772], ["Al", 0.9605, 0.9772, 0.8939], ["N", 0.9875, 0.0343, 0.8569], ["N", 0.4295, 0.8056, 0.747], ["O", 0.3146, 0.6727, 0.6428], ["N", 0.1861, 0.8759, 0.7937], ["O", 0.5162, 0.7337, 0.8083], ["O", 0.7749, 0.4863, 0.7511], ["O", 0.9264, 0.5993, 0.8023], ["N", 0.8402, 0.1725, 0.9589], ["O", 0.3405, 0.1568, 0.6459], ["N", 0.6201, 0.9532, 0.698], ["Al", 0.7777, 0.459, 0.8231], ["Al", 0.6277, 0.6185, 0.7178], ["Al", 0.996, 0.8249, 0.9461], ["Al", 0.627, 0.7768, 0.8848], ["N", 0.8675, 0.9824, 0.7525], ["O", 0.6455, 0.477, 0.7], ["O", 0.0691, 0.1269, 0.8028], ["Al", 0.0992, 0.2076, 0.8409], ["N", 0.0103, 0.0213, 0.6484], ["Al", 0.7932, 0.1928, 0.7814], ["Al", 0.3152, 0.8711, 0.8841], ["Al", 0.3986, 0.4814, 0.8734], ["O", 0.8414, 0.6706, 0.9649], ["O", 0.0035, 0.8359, 0.9063], ["O", 0.2949, 0.2401, 0.6981], ["Al", 0.6147, 0.4717, 0.7706], ["N", 0.5963, 0.6083, 0.8655], ["O", 0.9933, 0.1159, 0.9201], ["O", 0.9356, 0.7824, 0.7535], ["N", 0.3359, 0.991, 0.7343], ["N", 0.6707, 0.3431, 0.6466], ["Al", 0.1636, 0.5641, 0.6699], ["Al", 0.4718, 0.6868, 0.7699], ["Al", 0.331, 0.8398, 0.6579], ["Al", 0.6731, 0.3459, 0.7224], ["O", 0.3025, 0.5856, 0.8671], ["O", 0.7775, 0.8831, 0.9077], ["O", 0.3019, 0.5333, 0.7597], ["Al", 0.6918, 0.199, 0.9411], ["N", 0.3282, 0.6681, 0.9612], ["N", 0.6647, 0.847, 0.9626], ["N", 0.5436, 0.3134, 0.8647], ["O", 0.8472, 0.3684, 0.7026], ["Al", 0.1029, 0.7135, 0.8178], ["O", 0.1851, 0.1305, 0.7552], ["N", 0.4607, 0.6044, 0.6994], ["O", 0.0192, 0.5304, 0.9633], ["Al", 0.6852, 0.4912, 0.8777], ["Al", 0.1929, 0.8535, 0.7113], ["Al", 0.3339, 0.8849, 0.7689], ["O", 0.1851, 0.8491, 0.642], ["N", 0.5145, 0.2862, 0.7539], ["O", 0.5501, 0.1826, 0.6997], ["O", 0.0961, 0.6225, 0.7516], ["Al", 0.3028, 0.4143, 0.6854], ["O", 0.4698, 0.9797, 0.8547], ["N", 0.2494, 0.7425, 0.6921], ["N", 0.1813, 0.6989, 0.9067], ["N", 0.6213, 0.6449, 0.7585], ["Al", 0.3204, 0.6422, 0.7209], ["N", 0.7753, 0.7914, 0.7003], ["O", 0.0207, 0.3322, 0.8494], ["N", 0.3895, 0.0337, 0.906], ["O", 0.1706, 0.3361, 0.962], ["O", 0.0016, 0.498, 0.6461], ["Al", 0.9911, 0.1805, 0.664], ["Al", 0.8358, 0.3498, 0.6632], ["Al", 0.3384, 0.3522, 0.9445], ["Al", 0.0165, 0.2759, 0.9364], ["O", 0.6665, 0.8893, 0.8526], ["O", 0.6926, 0.1236, 0.7463], ["Al", 0.5445, 0.1583, 0.883], ["Al", 0.6693, 0.5114, 0.661], ["Al", 0.6813, 0.5137, 0.9486], ["N", 0.1725, 0.8529, 0.9609], ["N", 0.3633, 0.1554, 0.8126], ["N", 0.8311, 0.1845, 0.6466], ["N", 0.8324, 0.6689, 0.6466], ["Al", 0.6063, 0.7812, 0.6831], ["O", 0.1637, 0.576, 0.8097], ["O", 0.5165, 0.0503, 0.9619], ["N", 0.6612, 0.8505, 0.6457], ["N", 0.4966, 0.0099, 0.6455], ["O", 0.7659, 0.0564, 0.8088], ["N", 0.7285, 0.2279, 0.9009], ["O", 0.7183, 0.2906, 0.8011], ["Al", 0.2475, 0.5649, 0.9045], ["N", 0.1724, 0.3388, 0.6502], ["O", 0.729, 0.5447, 0.9134], ["Al", 0.623, 0.6562, 0.8251], ["Al", 0.1834, 0.0884, 0.672], ["N", 0.169, 0.4655, 0.703], ["Al", 0.837, 0.9662, 0.832], ["Al", 0.0353, 0.7027, 0.8817], ["O", 0.5084, 0.4934, 0.6449], ["Al", 0.9912, 0.3357, 0.719], ["N", 0.0783, 0.9198, 0.6962], ["Al", 0.5729, 0.9313, 0.8232], ["Al", 0.1754, 0.6862, 0.9476], ["N", 0.4791, 0.9922, 0.7968], ["Al", 0.3437, 0.1733, 0.7328], ["N", 0.9501, 0.1597, 0.7034], ["Al", 0.1947, 0.4801, 0.8381], ["O", 0.4748, 0.7139, 0.9088], ["Al", 0.5233, 0.1839, 0.7891], ["N", 0.5098, 0.5157, 0.9603], ["N", 0.6134, 0.4817, 0.8115], ["N", 0.1772, 0.8149, 0.8527], ["Al", 0.9076, 0.8337, 0.6686], ["O", 0.3198, 0.4246, 0.9098], ["Al", 0.1325, 0.5008, 0.7723], ["Al", 0.1921, 0.0582, 0.7918], ["N", 0.9875, 0.3069, 0.7635], ["Al", 0.8224, 0.9865, 0.9427], ["Al", 0.5028, 0.6981, 0.9468], ["Al", 0.9037, 0.3598, 0.8812], ["Al", 0.94, 0.9017, 0.7242], ["Al", 0.666, 0.0148, 0.6597], ["N", 0.3345, 0.1879, 0.9594], ["O", 0.0526, 0.4061, 0.9084], ["Al", 0.4443, 0.326, 0.8326], ["Al", 0.7815, 0.0397, 0.7231], ["O", 0.968, 0.9618, 0.9639], ["N", 0.875, 0.5182, 0.8632], ["Al", 0.9426, 0.6264, 0.763], ["N", 0.2907, 0.3655, 0.8406], ["Al", 0.3464, 0.0339, 0.9439], ["Al", 0.3344, 0.9733, 0.8263], ["Al", 0.5162, 0.9949, 0.7255], ["O", 0.6807, 0.3493, 0.9628], ["O", 0.796, 0.8045, 0.8112], ["Al", 0.0326, 0.155, 0.7647]]}, "structure_after_r2scan": {"lattice_angstrom": [[9.228, 5.328, 0.0], [-9.228, 5.328, 0.0], [0.0, 0.0, 45.104]], "sites_fractional": [["Si", 0.9975, 0.497, 0.6075], ["Si", 0.1651, 0.8337, 0.6066], ["Si", 0.9989, 0.0, 0.6092], ["Si", 0.1686, 0.3336, 0.6113], ["Si", 0.3303, 0.6624, 0.6055], ["Si", 0.3312, 0.1619, 0.6073], ["Si", 0.5012, 0.4982, 0.608], ["Si", 0.6636, 0.8287, 0.6085], ["Si", 0.4955, 0.996, 0.6063], ["Si", 0.6653, 0.3309, 0.6069], ["Si", 0.8323, 0.6645, 0.6087], ["Si", 0.8305, 0.1652, 0.6075], ["C", 0.1625, 0.6639, 0.5934], ["C", 0.3315, 0.9986, 0.5925], ["C", 0.1666, 0.1667, 0.5953], ["C", 0.3328, 0.4966, 0.5946], ["C", 0.4969, 0.83, 0.5931], ["C", 0.4975, 0.3293, 0.5939], ["C", 0.6657, 0.6643, 0.5936], ["C", 0.8322, 0.9987, 0.5943], ["C", 0.6641, 0.164, 0.5933], ["C", 0.8325, 0.4975, 0.5938], ["C", 0.9983, 0.8333, 0.5944], ["C", 0.001, 0.3319, 0.5947], ["Si", 0.1652, 0.6659, 0.5515], ["Si", 0.3331, 0.0, 0.5512], ["Si", 0.1665, 0.1669, 0.5525], ["Si", 0.3331, 0.4988, 0.5522], ["Si", 0.4997, 0.8327, 0.5516], ["Si", 0.4994, 0.3324, 0.5518], ["Si", 0.6665, 0.6665, 0.5521], ["Si", 0.8333, 0.9996, 0.5523], ["Si", 0.6662, 0.1661, 0.5516], ["Si", 0.8332, 0.4996, 0.5519], ["Si", 0.9992, 0.8335, 0.5522], ["Si", 0.0005, 0.3329, 0.5523], ["C", 0.1667, 0.5, 0.5379], ["C", 0.3333, 0.8333, 0.5379], ["C", 0.1667, 1.0, 0.5379], ["C", 0.3333, 0.3333, 0.5379], ["C", 0.5, 0.6667, 0.5379], ["C", 0.5, 0.1667, 0.5379], ["C", 0.6667, 0.5, 0.5379], ["C", 0.8333, 0.8333, 0.5379], ["C", 0.6667, 1.0, 0.5379], ["C", 0.8333, 0.3333, 0.5379], ["C", 0.0, 0.6667, 0.5379], ["C", 0.0, 0.1667, 0.5379], ["Si", 0.1667, 0.5, 0.4959], ["Si", 0.3333, 0.8333, 0.4959], ["Si", 0.1667, 1.0, 0.4959], ["Si", 0.3333, 0.3333, 0.4959], ["Si", 0.5, 0.6667, 0.4959], ["Si", 0.5, 0.1667, 0.4959], ["Si", 0.6667, 0.5, 0.4959], ["Si", 0.8333, 0.8333, 0.4959], ["Si", 0.6667, 1.0, 0.4959], ["Si", 0.8333, 0.3333, 0.4959], ["Si", 0.0, 0.6667, 0.4959], ["Si", 0.0, 0.1667, 0.4959], ["C", 0.1667, 0.6667, 0.4819], ["C", 0.3333, 0.0, 0.4819], ["C", 0.1667, 0.1667, 0.4819], ["C", 0.3333, 0.5, 0.4819], ["C", 0.5, 0.8333, 0.4819], ["C", 0.5, 0.3333, 0.4819], ["C", 0.6667, 0.6667, 0.4819], ["C", 0.8333, 0.0, 0.4819], ["C", 0.6667, 0.1667, 0.4819], ["C", 0.8333, 0.5, 0.4819], ["C", 0.0, 0.8333, 0.4819], ["C", 0.0, 0.3333, 0.4819], ["Si", 0.1667, 0.6667, 0.4401], ["Si", 0.3333, 0.0, 0.4401], ["Si", 0.1667, 0.1667, 0.4401], ["Si", 0.3333, 0.5, 0.4401], ["Si", 0.5, 0.8333, 0.4401], ["Si", 0.5, 0.3333, 0.4401], ["Si", 0.6667, 0.6667, 0.4401], ["Si", 0.8333, 0.0, 0.4401], ["Si", 0.6667, 0.1667, 0.4401], ["Si", 0.8333, 0.5, 0.4401], ["Si", 0.0, 0.8333, 0.4401], ["Si", 0.0, 0.3333, 0.4401], ["C", 1.0, 0.5, 0.4263], ["C", 0.1667, 0.8333, 0.4263], ["C", 0.0, 0.0, 0.4263], ["C", 0.1667, 0.3333, 0.4263], ["C", 0.3333, 0.6667, 0.4263], ["C", 0.3333, 0.1667, 0.4263], ["C", 0.5, 0.5, 0.4263], ["C", 0.6667, 0.8333, 0.4263], ["C", 0.5, 1.0, 0.4263], ["C", 0.6667, 0.3333, 0.4263], ["C", 0.8333, 0.6667, 0.4263], ["C", 0.8333, 0.1667, 0.4263], ["Si", 1.0, 0.5, 0.3843], ["Si", 0.1667, 0.8333, 0.3843], ["Si", 0.0, 0.0, 0.3843], ["Si", 0.1667, 0.3333, 0.3843], ["Si", 0.3333, 0.6667, 0.3843], ["Si", 0.3333, 0.1667, 0.3843], ["Si", 0.5, 0.5, 0.3843], ["Si", 0.6667, 0.8333, 0.3843], ["Si", 0.5, 1.0, 0.3843], ["Si", 0.6667, 0.3333, 0.3843], ["Si", 0.8333, 0.6667, 0.3843], ["Si", 0.8333, 0.1667, 0.3843], ["C", 0.1667, 0.6667, 0.3703], ["C", 0.3333, 0.0, 0.3703], ["C", 0.1667, 0.1667, 0.3703], ["C", 0.3333, 0.5, 0.3703], ["C", 0.5, 0.8333, 0.3703], ["C", 0.5, 0.3333, 0.3703], ["C", 0.6667, 0.6667, 0.3703], ["C", 0.8333, 0.0, 0.3703], ["C", 0.6667, 0.1667, 0.3703], ["C", 0.8333, 0.5, 0.3703], ["C", 0.0, 0.8333, 0.3703], ["C", 0.0, 0.3333, 0.3703], ["H", 0.1667, 0.6667, 0.3466], ["H", 0.3333, 0.0, 0.3466], ["H", 0.1667, 0.1667, 0.3466], ["H", 0.3333, 0.5, 0.3466], ["H", 0.5, 0.8333, 0.3466], ["H", 0.5, 0.3333, 0.3466], ["H", 0.6667, 0.6667, 0.3466], ["H", 0.8333, 0.0, 0.3466], ["H", 0.6667, 0.1667, 0.3466], ["H", 0.8333, 0.5, 0.3466], ["H", 0.0, 0.8333, 0.3466], ["H", 0.0, 0.3333, 0.3466], ["Si", 0.004, 0.5073, 0.9993], ["Si", 0.1723, 0.8397, 0.0002], ["Si", 0.9955, 0.9946, 0.0005], ["Si", 0.1663, 0.3337, 0.9999], ["Si", 0.3323, 0.6665, 0.9995], ["Si", 0.3345, 0.1716, 0.9975], ["Si", 0.5014, 0.5034, 0.0004], ["Si", 0.666, 0.8372, 0.9997], ["Si", 0.5044, 0.0062, 0.9989], ["Si", 0.6694, 0.3333, 0.0011], ["Si", 0.8337, 0.6672, 0.002], ["Si", 0.8375, 0.168, 0.9984], ["C", 0.1688, 0.6712, 0.0143], ["C", 0.3376, 0.0063, 0.013], ["C", 0.1646, 0.1653, 0.0128], ["C", 0.3329, 0.4992, 0.014], ["C", 0.499, 0.8364, 0.0136], ["C", 0.502, 0.3353, 0.0135], ["C", 0.6681, 0.6696, 0.0143], ["C", 0.8347, 0.0024, 0.014], ["C", 0.6712, 0.1682, 0.0135], ["C", 0.8346, 0.5008, 0.0142], ["C", 0.0019, 0.833, 0.0143], ["C", 0.0015, 0.337, 0.0126], ["Si", 0.1674, 0.6677, 0.0558], ["Si", 0.3344, 0.0011, 0.0553], ["Si", 0.1662, 0.1662, 0.0553], ["Si", 0.3331, 0.4997, 0.0557], ["Si", 0.4994, 0.8341, 0.0554], ["Si", 0.5, 0.3334, 0.0555], ["Si", 0.6666, 0.667, 0.0559], ["Si", 0.8334, 0.0007, 0.0557], ["Si", 0.6675, 0.1664, 0.0556], ["Si", 0.8335, 0.5, 0.056], ["Si", 0.0004, 0.8331, 0.0562], ["Si", 0.0002, 0.3338, 0.0552], ["C", 0.1667, 0.5, 0.0697], ["C", 0.3333, 0.8333, 0.0697], ["C", 0.1667, 1.0, 0.0697], ["C", 0.3333, 0.3333, 0.0697], ["C", 0.5, 0.6667, 0.0697], ["C", 0.5, 0.1667, 0.0697], ["C", 0.6667, 0.5, 0.0697], ["C", 0.8333, 0.8333, 0.0697], ["C", 0.6667, 1.0, 0.0697], ["C", 0.8333, 0.3333, 0.0697], ["C", 0.0, 0.6667, 0.0697], ["C", 0.0, 0.1667, 0.0697], ["Si", 0.1667, 0.5, 0.1116], ["Si", 0.3333, 0.8333, 0.1116], ["Si", 0.1667, 1.0, 0.1116], ["Si", 0.3333, 0.3333, 0.1116], ["Si", 0.5, 0.6667, 0.1116], ["Si", 0.5, 0.1667, 0.1116], ["Si", 0.6667, 0.5, 0.1116], ["Si", 0.8333, 0.8333, 0.1116], ["Si", 0.6667, 1.0, 0.1116], ["Si", 0.8333, 0.3333, 0.1116], ["Si", 0.0, 0.6667, 0.1116], ["Si", 0.0, 0.1667, 0.1116], ["C", 0.1667, 0.6667, 0.1256], ["C", 0.3333, 0.0, 0.1256], ["C", 0.1667, 0.1667, 0.1256], ["C", 0.3333, 0.5, 0.1256], ["C", 0.5, 0.8333, 0.1256], ["C", 0.5, 0.3333, 0.1256], ["C", 0.6667, 0.6667, 0.1256], ["C", 0.8333, 0.0, 0.1256], ["C", 0.6667, 0.1667, 0.1256], ["C", 0.8333, 0.5, 0.1256], ["C", 0.0, 0.8333, 0.1256], ["C", 0.0, 0.3333, 0.1256], ["Si", 0.1667, 0.6667, 0.1675], ["Si", 0.3333, 0.0, 0.1675], ["Si", 0.1667, 0.1667, 0.1675], ["Si", 0.3333, 0.5, 0.1675], ["Si", 0.5, 0.8333, 0.1675], ["Si", 0.5, 0.3333, 0.1675], ["Si", 0.6667, 0.6667, 0.1675], ["Si", 0.8333, 0.0, 0.1675], ["Si", 0.6667, 0.1667, 0.1675], ["Si", 0.8333, 0.5, 0.1675], ["Si", 0.0, 0.8333, 0.1675], ["Si", 0.0, 0.3333, 0.1675], ["C", 1.0, 0.5, 0.1813], ["C", 0.1667, 0.8333, 0.1813], ["C", 0.0, 0.0, 0.1813], ["C", 0.1667, 0.3333, 0.1813], ["C", 0.3333, 0.6667, 0.1813], ["C", 0.3333, 0.1667, 0.1813], ["C", 0.5, 0.5, 0.1813], ["C", 0.6667, 0.8333, 0.1813], ["C", 0.5, 1.0, 0.1813], ["C", 0.6667, 0.3333, 0.1813], ["C", 0.8333, 0.6667, 0.1813], ["C", 0.8333, 0.1667, 0.1813], ["Si", 1.0, 0.5, 0.2233], ["Si", 0.1667, 0.8333, 0.2233], ["Si", 0.0, 0.0, 0.2233], ["Si", 0.1667, 0.3333, 0.2233], ["Si", 0.3333, 0.6667, 0.2233], ["Si", 0.3333, 0.1667, 0.2233], ["Si", 0.5, 0.5, 0.2233], ["Si", 0.6667, 0.8333, 0.2233], ["Si", 0.5, 1.0, 0.2233], ["Si", 0.6667, 0.3333, 0.2233], ["Si", 0.8333, 0.6667, 0.2233], ["Si", 0.8333, 0.1667, 0.2233], ["C", 0.1667, 0.6667, 0.2373], ["C", 0.3333, 0.0, 0.2373], ["C", 0.1667, 0.1667, 0.2373], ["C", 0.3333, 0.5, 0.2373], ["C", 0.5, 0.8333, 0.2373], ["C", 0.5, 0.3333, 0.2373], ["C", 0.6667, 0.6667, 0.2373], ["C", 0.8333, 0.0, 0.2373], ["C", 0.6667, 0.1667, 0.2373], ["C", 0.8333, 0.5, 0.2373], ["C", 0.0, 0.8333, 0.2373], ["C", 0.0, 0.3333, 0.2373], ["H", 0.1667, 0.6667, 0.261], ["H", 0.3333, 0.0, 0.261], ["H", 0.1667, 0.1667, 0.261], ["H", 0.3333, 0.5, 0.261], ["H", 0.5, 0.8333, 0.261], ["H", 0.5, 0.3333, 0.261], ["H", 0.6667, 0.6667, 0.261], ["H", 0.8333, 0.0, 0.261], ["H", 0.6667, 0.1667, 0.261], ["H", 0.8333, 0.5, 0.261], ["H", 0.0, 0.8333, 0.261], ["H", 0.0, 0.3333, 0.261], ["Al", 0.5012, 0.1634, 0.6615], ["Al", 0.7742, 0.7729, 0.7713], ["Al", 0.9495, 0.9545, 0.894], ["N", 0.9728, 0.001, 0.8564], ["N", 0.4032, 0.7649, 0.7475], ["O", 0.3108, 0.6602, 0.6422], ["N", 0.1565, 0.8358, 0.7944], ["O", 0.4971, 0.7007, 0.8083], ["O", 0.7511, 0.4521, 0.7514], ["O", 0.8934, 0.5525, 0.805], ["N", 0.8396, 0.1634, 0.9592], ["O", 0.3344, 0.1467, 0.6455], ["N", 0.5979, 0.9209, 0.6979], ["Al", 0.7248, 0.4008, 0.8221], ["Al", 0.6099, 0.593, 0.717], ["Al", 0.9959, 0.8178, 0.9471], ["Al", 0.6197, 0.7513, 0.8845], ["N", 0.8496, 0.949, 0.7517], ["O", 0.6329, 0.455, 0.6993], ["O", 0.0499, 0.0973, 0.8031], ["Al", 0.0853, 0.1774, 0.8418], ["N", 0.0053, 0.0088, 0.6484], ["Al", 0.7708, 0.1563, 0.7804], ["Al", 0.3154, 0.8615, 0.8838], ["Al", 0.3897, 0.4614, 0.8736], ["O", 0.8353, 0.6601, 0.9639], ["O", 0.9977, 0.8182, 0.9076], ["O", 0.2715, 0.2064, 0.6979], ["Al", 0.5872, 0.4373, 0.7689], ["N", 0.5882, 0.5804, 0.8649], ["O", 0.9836, 0.0985, 0.9191], ["O", 0.9109, 0.7431, 0.7535], ["N", 0.3154, 0.9541, 0.7343], ["N", 0.6642, 0.3296, 0.6462], ["Al", 0.158, 0.5288, 0.6678], ["Al", 0.447, 0.6473, 0.7704], ["Al", 0.3212, 0.8205, 0.6586], ["Al", 0.652, 0.318, 0.7217], ["O", 0.294, 0.5627, 0.8669], ["O", 0.7684, 0.8588, 0.908], ["O", 0.2791, 0.491, 0.7624], ["Al", 0.6903, 0.1891, 0.9413], ["N", 0.3278, 0.6607, 0.9619], ["N", 0.66, 0.8391, 0.9626], ["N", 0.5808, 0.2964, 0.8556], ["O", 0.8299, 0.3432, 0.7027], ["Al", 0.0733, 0.6748, 0.8203], ["O", 0.1615, 0.0913, 0.7553], ["N", 0.4423, 0.5759, 0.6985], ["O", 0.0184, 0.5306, 0.9636], ["Al", 0.688, 0.4697, 0.8773], ["Al", 0.1716, 0.8167, 0.7111], ["Al", 0.3026, 0.8401, 0.7694], ["O", 0.1838, 0.8457, 0.6427], ["N", 0.4899, 0.2516, 0.7528], ["O", 0.5323, 0.1604, 0.6988], ["O", 0.0713, 0.5854, 0.7534], ["Al", 0.2847, 0.384, 0.6872], ["O", 0.464, 0.9567, 0.8545], ["N", 0.2331, 0.7108, 0.6914], ["N", 0.1903, 0.6938, 0.9076], ["N", 0.5994, 0.6143, 0.7574], ["Al", 0.3014, 0.6133, 0.72], ["N", 0.7574, 0.7648, 0.6995], ["O", 0.0111, 0.3039, 0.8513], ["N", 0.3923, 0.0311, 0.9044], ["O", 0.1682, 0.3256, 0.9622], ["O", 0.993, 0.4837, 0.6459], ["Al", 0.9826, 0.1648, 0.6643], ["Al", 0.8277, 0.335, 0.6632], ["Al", 0.3386, 0.3437, 0.9448], ["Al", 0.0147, 0.2606, 0.9363], ["O", 0.6533, 0.8593, 0.8522], ["O", 0.6691, 0.0813, 0.7463], ["Al", 0.5537, 0.1392, 0.8804], ["Al", 0.6647, 0.4981, 0.6608], ["Al", 0.6715, 0.4986, 0.9494], ["N", 0.1747, 0.849, 0.9609], ["N", 0.3416, 0.1196, 0.8122], ["N", 0.8229, 0.1695, 0.6466], ["N", 0.8278, 0.6552, 0.6461], ["Al", 0.5886, 0.7536, 0.6815], ["O", 0.1406, 0.5409, 0.8111], ["O", 0.5148, 0.0434, 0.9619], ["N", 0.6599, 0.8386, 0.6456], ["N", 0.4891, 0.9941, 0.6454], ["O", 0.7463, 0.0241, 0.8083], ["N", 0.729, 0.2085, 0.9013], ["O", 0.6874, 0.2476, 0.7984], ["Al", 0.2483, 0.5544, 0.9049], ["N", 0.1618, 0.338, 0.6504], ["O", 0.6568, 0.4751, 0.9135], ["Al", 0.6054, 0.6253, 0.8243], ["Al", 0.172, 0.0539, 0.6713], ["N", 0.1513, 0.4362, 0.7039], ["Al", 0.8228, 0.9368, 0.8311], ["Al", 0.0386, 0.6891, 0.8839], ["O", 0.5101, 0.4883, 0.644], ["Al", 0.9712, 0.3076, 0.7195], ["N", 0.0606, 0.8893, 0.696], ["Al", 0.555, 0.8985, 0.8226], ["Al", 0.178, 0.6812, 0.9481], ["N", 0.4517, 0.95, 0.7965], ["Al", 0.3194, 0.1353, 0.7326], ["N", 0.9294, 0.1333, 0.7028], ["Al", 0.1818, 0.4509, 0.8392], ["O", 0.469, 0.6926, 0.9089], ["Al", 0.4947, 0.1408, 0.787], ["N", 0.5053, 0.509, 0.9616], ["N", 0.5829, 0.4502, 0.809], ["N", 0.171, 0.7933, 0.8532], ["Al", 0.8912, 0.8176, 0.668], ["O", 0.3146, 0.4075, 0.9101], ["Al", 0.1108, 0.4649, 0.7735], ["Al", 0.1666, 0.0197, 0.7923], ["N", 0.9648, 0.2721, 0.7634], ["Al", 0.8161, 0.9742, 0.9423], ["Al", 0.5, 0.6866, 0.9472], ["Al", 0.9036, 0.3479, 0.8829], ["Al", 0.9222, 0.8653, 0.7244], ["Al", 0.6568, 0.9979, 0.6605], ["N", 0.3348, 0.1804, 0.9595], ["O", 0.0535, 0.3962, 0.9096], ["Al", 0.4302, 0.2945, 0.8311], ["Al", 0.7634, 0.0062, 0.7223], ["O", 0.9643, 0.9535, 0.9641], ["N", 0.8845, 0.5118, 0.8697], ["Al", 0.9171, 0.5883, 0.7653], ["N", 0.2794, 0.3326, 0.8428], ["Al", 0.3479, 0.0293, 0.9428], ["Al", 0.3135, 0.9368, 0.826], ["Al", 0.4934, 0.9514, 0.7271], ["O", 0.6818, 0.3411, 0.9636], ["O", 0.7784, 0.7733, 0.8104], ["Al", 0.0122, 0.1215, 0.7648]]}, "definitions": "The barrier for holes is the channel's valence edge less the insulator's, and that for electrons is the insulator's conduction edge less the channel's. By our own rule, the glass's valence edge passes over one filled level for every 20 anions, which in oxides usually puts it 0.2 to 0.7 eV under the highest, and with nitrogen can put it further. Its conduction edge passes over up to as many empty levels that are spread over fewer than ten atoms.", "run_times": ["r²SCAN and HSE06 on the channel's crystal (8 atoms): 8 s on 16 vCPUs (Intel Xeon).", "melt, quench and vibrations of the glass with PET-MAD, 6 runs (132 atoms): 2,852 to 2,933 s each on 4 vCPUs (AMD EPYC).", "r²SCAN relaxation of the glass in the DFT code, 6 runs (132 atoms): 133 to 817 s each on 16 vCPUs (AMD EPYC, Intel Xeon).", "levels of the glass in the DFT code, once with HSE06 and twice with dielectric-dependent PBE0, 6 runs (132 atoms): 118 to 254 s each on 16 vCPUs (AMD EPYC, Intel Xeon).", "melt and quench of the insulator on the channel with PET-MAD, 10 runs (303 atoms): 832 to 2,089 s each on 16 vCPUs (AMD EPYC, Intel Xeon).", "r²SCAN relaxation of the stack in the DFT code, 10 runs (399 atoms): 154 to 648 s each on 16 vCPUs (AMD EPYC, Intel Xeon)."]}